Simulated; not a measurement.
{"formula": "KAg2PSe3S", "space_group": "Cm", "property": "refractive index and optical absorption", "method": {"name": "r²SCAN+rVV10 by independent particles, moved to HSE06's gap, without excitons, local fields, phonons or spin–orbit coupling", "program": "dft", "known_error": "In our tests on 54 crystals with direct gaps over 1.2 eV, it missed the refractive index measured below the gap by 3% on average, while Abbe numbers were about a quarter too high, and absorption near the edge was often only half the measured."}, "notes": ["Local fields, which are strong in a molecule or a molecular ion, would lower the index most along its bonds, and can halve the birefringence.", "The onsets share the error of HSE06's gap. In our tests on 80 compounds of Cu or Ag, HSE06 missed the measured gap by 0.35 eV on average, and was usually too narrow.", "Coordinates of k are in the reciprocal axes of the conventional cell.", "The remaining notes are on the crystal's structure and ground state.", "r²SCAN+rVV10 puts Cu's and Ag's filled d levels too high, so such a compound's gap is typically 0.6 to 1.1 eV too narrow, and can close."], "caution": "Some of these results are doubtful; see the notes after them.", "values": {"refractive_index_at_long_wavelengths": 2.49, "electronic_permittivity": 6.19, "refractive_index_at_589_nm": 2.7, "refractive_index_at_589_nm_by_polarisation": {"at 11° from a": 2.54, "at 52° from c": 2.78, "along b": 2.79}, "birefringence_at_long_wavelengths": 0.208, "birefringence_at_589_nm": 0.254, "abbe_number": null, "onset_of_direct_absorption_at_1_per_μm_eV": 2.66, "onset_above_band_gap_eV": 1.18, "onset_of_direct_absorption_at_10_per_μm_eV": 3.04, "direct_absorption_at_589_nm_per_μm": 0.018, "efficiency_of_an_ideal_solar_cell_0.5_μm_thick_by_direct_absorption_percent": 5.4}, "structure": {"cell": {"a": 8.324, "b": 9.743, "c": 6.325, "beta": 130.02}, "sites": [["K", "2a", 0, 0, 0], ["Ag", "4b", 0.0139, 0.2564, 0.5034], ["P", "2a", 0.5115, 0, 0.0224], ["Se", "2a", 0.177, 0, 0.6419], ["Se", "4b", 0.1549, 0.311, 0.012], ["S", "2a", 0.5505, 0, 0.377]], "relaxed_in": "r²SCAN+rVV10", "starting_structure": "a calculated one from the Open Quantum Materials Database"}, "ground_state": {"method": "r²SCAN+rVV10", "program": "dft", "energy_above_hull_meV_per_atom": 6, "magnetic_order": "none"}, "notes_on_the_results": {"notes": ["Every transition is moved up by 0.64 eV, which makes the least direct gap 1.87 eV, as in HSE06. The band gap in HSE06 is 1.48 eV, and without phonons nothing is absorbed between the two.", "The transition across r²SCAN+rVV10's least direct gap, at the zone-boundary point k = (1, 0, −0.5), is forbidden or nearly so: its Kane energy 2|p|²/m is under 0.01 eV. The first transition at that point whose mean Kane energy is 1 eV or more lies 1.58 eV higher.", "Direct absorption that is under 1 per μm, but can still matter in a thick piece, begins at the least direct gap of 1.87 eV.", "Some polarisation reaches 1 per μm at 2.62 eV, and at 2.71 eV all of them do, a spread of 0.09 eV. The first polarisation lies at 23° from a and the last nearly perpendicular to the ab plane, 76° apart.", "Up to 9 eV, the mean ε₂, smoothed by 0.1 eV, has peaks of 7.5 at 4.2 eV, 7.6 at 5.5 eV and 7.4 at 8.1 eV.", "Light of 589 nm lies above the direct gap, so the index there is the real part of a complex one, which we haven't tested and which can change fast with the wavelength. The mean index rises by 0.2428 from 656 to 486 nm, for an Abbe number of 7.0, which doesn't count, since the crystal absorbs at or near those wavelengths.", "Sunlight (AM1.5G) offers 29.6 mA/cm² above the band gap of 1.48 eV, of which a film 500 nm thick on a mirror, with no reflection at its front, absorbs 5.2 by direct transitions. With only the radiative loss of a perfect absorber with that gap, a film's efficiency would be 5.4%. With so indirect a gap a real film also absorbs with a phonon's help, as silicon does, and could be far more efficient."]}, "run_times": {"this_property": ["HSE06 single point with band energies (8 atoms, 90 k-points, bands at 2 k-points): 62 s on 16 vCPUs (Intel Xeon).", "r²SCAN+rVV10 single point with independent-particle optics (8 atoms, 168 k-points, 84-point k-mesh for the optics, 90 bands, k·p interpolation between the k-points): 2.0 min on 4 vCPUs (Intel Xeon).", "r²SCAN+rVV10 single point with independent-particle optics (8 atoms, 168 k-points, 1 k-point for the optics, 13 empty bands): 53 s on 4 vCPUs (Intel Xeon).", "Together these used 28 vCPU-minutes."]}}